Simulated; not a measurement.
{"formula": "UAs", "space_group": "Pm-3m", "property": "orbital make-up of the electronic states", "method": {"name": "r²SCAN, with Löwdin's projections of the states", "program": "our DFT code", "known_error": "In our tests on 61 crystals, our DFT code and VASP agreed within 0.05 eV on a centre and 1 point on a share nine times in ten, but another choice of orbitals often changes a share by 10 to 60% of itself, and typically moves a centre by 0.1 eV, or by 0.3 for an early metal's d and 0.7 for a metal's p."}, "notes": ["Our DFT code projects the states on free atoms' orbitals, made orthogonal by Löwdin's method, and our own script averages over energy, so counts and shares are approximate.", "A shell's centre is the mean energy of the middle 80% of its filled states, over all its element's atoms, and its marks are the means around their 10% and 90% points. Its count includes its share of the bonds, so a formally empty shell has one too.", "Energies are from the Fermi level, and states are counted down to −12 eV, or −17 for U 6d, As 4s and As 4p. A shell may have gaps between its marks, so its centre is a mean and needn't be a level. Weight in a distant band can pull a mark far out, and the centre too.", "In reality the 5f states of U are much changed by spin–orbit coupling and by correlation, which are left out, so their figures are only a rough guide.", "Densities of states are of both spins, and are converged to about 5%, except beside narrow peaks and in dips. Those at the Fermi level are averaged over about 0.1 eV, so beside a steep edge they take in its tail.", "The rest of the states lies in shells that aren't named, such as most elements' outer s, or in no orbital, as between the atoms. Most metals' empty p shells aren't projected on, so their neighbours' counts and shares take in part of that weight.", "The d shell of U is wide enough to take in part of the neighbours' states, so its weight in the filled states and at the Fermi level can be too high.", "The remaining notes are on the crystal's structure and ground state.", "A real form can lie above another if it is made at high pressure or temperature. DFT can also misrank two forms, as r²SCAN puts rutile above anatase, and hcp Co above bcc.", "A partly filled 5f shell has several states in r²SCAN, and a calculation can end in one that is up to 0.1 eV per atom above the lowest, with another gap and another ranking of the magnetic orders. In our tests, r²SCAN's volumes for metals with moments on uranium ran from 4% too small to 7% too large.", "DFT can miss strong correlation in the 5f bands of uranium, so the real states at the Fermi level may be quite different.", "r²SCAN can give a metal moments that are too large, or that the real one lacks, and can choose the wrong order."], "caution": "The crystal's structure or ground state is in some doubt; see the notes after the results.", "values": {"filled_shells": {"U 6d": {"electrons_per_atom": 2.5, "centre_eV": null, "lower_mark_eV": null, "upper_mark_eV": -0.7}, "U 5f": {"electrons_per_atom": 3.0, "centre_eV": -0.63, "lower_mark_eV": -2.2, "upper_mark_eV": -0.2}, "As 4s": {"electrons_per_atom": 1.4, "centre_eV": -10.65, "lower_mark_eV": -11.2, "upper_mark_eV": -8.7}, "As 4p": {"electrons_per_atom": 3.4, "centre_eV": -2.72, "lower_mark_eV": -4.4, "upper_mark_eV": -1.1}}, "states_at_the_fermi_level_per_eV_per_atom": 0.22, "mean_states_per_eV_per_atom_in_ranges_from_the_fermi_level": {"−1.5 to 0 eV": 1.4, "−0.3 to 0 eV": null, "0 to 0.3 eV": null, "0 to 1.5 eV": 1.3}, "shares_at_the_fermi_level_percent": {"U 5f": 80, "U 6d": 14, "As 4p": 4, "the rest": 1}, "states_at_the_fermi_level_per_eV_per_atom_of_its_element": {"U 6d": 0.063, "U 5f": 0.35, "As 4s": 0.0, "As 4p": 0.019}}, "structure": {"cell": {"a": 3.54}, "sites": [["U", "1a", 0, 0, 0], ["As", "1b", 0.5, 0.5, 0.5]], "relaxed_in": "r²SCAN", "starting_structure": "a calculated one from the Materials Project"}, "ground_state": {"method": "r²SCAN", "program": "our DFT code", "energy_above_hull_meV_per_atom": 259, "magnetic_order": "ferromagnetic"}, "notes_on_the_results": {"notes": ["Part of U 6d lies far down, among the s bands, which pull its lower mark down to −9.8 eV, and can pull its centre too, which comes out at −3.16 eV, so neither is given as a value.", "No value is given for the mean density of states from −0.3 to 0 eV or from 0 to 0.3 eV, since the k-mesh may be too coarse for them.", "Within 1.5 eV of the Fermi level the density of states, per eV and atom and averaged over about 0.1 eV, is highest (3.94) at the upper end of that range.", "The remaining notes are on the crystal's structure and ground state.", "The crystal lies 259 meV per atom above another structure of this formula, one from the Materials Project in space group R-3m.", "The ground state's moments on uranium are the spins alone, without the orbital moments that spin–orbit coupling brings. The real moments on uranium, and their order, may be quite different, and in many such metals they vanish."]}, "run_times": {"this_property": ["Our DFT code, r²SCAN single point with density of states (2 atoms, 10×10×10 k-mesh, 19×19×19 k-mesh for the density of states, spin-polarised): 13 s on 4 vCPUs (AMD EPYC)."]}}